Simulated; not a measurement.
{"formula": "MgFe11O18", "space_group": "P1", "property": "refractive index and optical absorption", "method": {"name": "r²SCAN+U by independent particles, moved to HSE06's gap, without excitons, local fields, phonons or spin–orbit coupling", "program": "dft", "known_error": "We have no test on magnets, and in our tests on 54 other crystals with direct gaps over 1.2 eV, it missed the refractive index measured below the gap by 3% on average."}, "notes": ["HSE06 can hold up moments and open a false gap in a compound that is really a metal, as many with one d electron or a mixed valence are.", "The onsets share the error of HSE06's gap. In our tests on 44 magnetic insulators of 3d metals, HSE06 missed the measured gap, mostly an edge of absorption, by 0.7 eV on average, and was usually too wide.", "Coordinates of k are in the reciprocal axes of the conventional cell.", "The remaining notes are on the crystal's structure and ground state.", "In our tests on oxides, the gap in r²SCAN with a U missed measured ones by 0.5 eV on average, and was about as often too wide as too narrow.", "r²SCAN+U can choose the wrong magnetic order, or give one to a crystal that really has none."], "caution": "Some of these results are doubtful; see the notes after them.", "structure": {"cell": {"a": 5.435, "b": 7.393, "c": 8.757, "alpha": 113.16, "beta": 105.23, "gamma": 95.92}, "sites": [["Mg", "1a", -0.0006, -0.0001, 0.0012], ["Fe", "1a", 0.2483, 0.8765, 0.3358], ["Fe", "1a", 0.2423, 0.3733, 0.3299], ["Fe", "1a", 0.3247, 0.832, 0.6662], ["Fe", "1a", 0.3252, 0.3314, 0.6641], ["Fe", "1a", 0.5708, 0.7136, 0.9989], ["Fe", "1a", 0.5758, 0.2027, 0.0005], ["Fe", "1a", 0.6652, 0.6664, 0.3336], ["Fe", "1a", 0.6672, 0.1693, 0.3342], ["Fe", "1a", 0.9099, 0.0433, 0.6693], ["Fe", "1a", 0.9057, 0.5467, 0.6672], ["Fe", "1a", 0.9884, 0.5062, 0.0021], ["O", "1a", 0.0141, 0.837, 0.7608], ["O", "1a", 0.0173, 0.8365, 0.4604], ["O", "1a", 0.2213, 0.5384, 0.5652], ["O", "1a", 0.212, 0.5423, 0.8744], ["O", "1a", 0.2511, 0.5669, 0.23], ["O", "1a", 0.3228, 0.1439, 0.7698], ["O", "1a", 0.3514, 0.1685, 0.4352], ["O", "1a", 0.3637, 0.1756, 0.1358], ["O", "1a", 0.5525, 0.8744, 0.5366], ["O", "1a", 0.5569, 0.8735, 0.2317], ["O", "1a", 0.5794, 0.9032, 0.8973], ["O", "1a", 0.6582, 0.4783, 0.4372], ["O", "1a", 0.6859, 0.4986, 0.0988], ["O", "1a", 0.6767, 0.508, 0.796], ["O", "1a", 0.889, 0.2226, 0.9017], ["O", "1a", 0.8926, 0.2054, 0.2057], ["O", "1a", 0.9152, 0.2358, 0.5668], ["O", "1a", 0.9877, 0.7921, 0.1021]], "relaxed_in": "r²SCAN+U (U = 2.5 eV on Fe)", "starting_structure": "a calculated one from the Alexandria database"}, "values": {"refractive_index_at_long_wavelengths": 2.82, "electronic_permittivity": 7.97, "refractive_index_at_589_nm": 2.24, "refractive_index_at_589_nm_by_polarisation": {"at 44° from a": 2.1, "at 35° from b": 2.25, "at 48° from c": 2.37}, "birefringence_at_long_wavelengths": 0.455, "birefringence_at_589_nm": 0.268, "abbe_number": null, "onset_of_direct_absorption_at_1_per_μm_eV": 1.04, "onset_above_band_gap_eV": 0.1, "onset_of_direct_absorption_at_10_per_μm_eV": 1.06, "direct_absorption_at_589_nm_per_μm": 3.7, "efficiency_of_an_ideal_solar_cell_0.5_μm_thick_by_direct_absorption_percent": 27.4}, "ground_state": {"method": "r²SCAN+U", "program": "dft", "energy_above_hull_meV_per_atom": 27, "magnetic_order": "ferrimagnetic"}, "notes_on_the_results": {"notes": ["Every transition is moved up by 0.77 eV, which makes the least direct gap 1.04 eV, as in HSE06. The band gap in HSE06 is 0.94 eV, and without phonons nothing is absorbed between the two. The calculated cell is nearly 3 copies of a smaller one, whose bands it folds together, so the least direct gap here may be an indirect gap of that smaller cell.", "The transition across r²SCAN+U's least direct gap, at a point near k = (0.15, 0.27, 0.07) in this cell's folded zone, is weak: its Kane energy 2|p|²/m is 0.04 eV, as a mean over polarisations. No transition at that point up to 3.0 eV higher has a mean Kane energy of 1 eV. But absorption is strong just above that gap, so the transition across the least direct gap doesn't describe the edge.", "Up to 8 eV, the mean ε₂, smoothed by 0.1 eV, has peaks of 8.9 at 1.2 eV, 6.3 at 4.0 eV and 6.8 at 5.2 eV.", "Light of 589 nm lies above the direct gap, so the index there is the real part of a complex one, which we haven't tested and which can change fast with the wavelength. The mean index rises by 0.3493 from 656 to 486 nm, for an Abbe number of 3.6, which doesn't count, since the crystal absorbs at or near those wavelengths.", "Sunlight (AM1.5G) offers 51.5 mA/cm² above the band gap of 0.94 eV, of which a film 500 nm thick on a mirror, with no reflection at its front, absorbs 46.0 by direct transitions. With only the radiative loss of a perfect absorber with that gap, a film's efficiency would be 27.4%. That is as uncertain as the absorption near the edge.", "The shift exceeds the gap that it corrects, so the strength of the absorption near the edge is uncertain. Where that absorption is strong, the index is uncertain too, even at long wavelengths. In a magnet one shift for all transitions is crude, and those within an ion's own shell, which colour many such crystals, are missing."]}, "run_times": {"this_property": ["HSE06 single point with band energies, 2 runs (30 atoms, 36 k-points, bands at 11 k-points, spin-polarised): 3.7 to 4.5 min each on 16 vCPUs (AMD EPYC).", "PBEsol+U single point, 2 runs (30 atoms, 12 k-points, spin-polarised): 29 to 33 s each on 4 vCPUs (Intel Xeon).", "PBEsol+U search for the lowest filling of the orbitals (30 atoms, 12 k-points, spin-polarised, light settings): 48 s on 4 vCPUs (Intel Xeon).", "r²SCAN+U single point with independent-particle optics (30 atoms, 140 k-points, 278 bands, k·p interpolation between the k-points, spin-polarised): 4.2 min on 16 vCPUs (AMD EPYC).", "r²SCAN+U single point with independent-particle optics (30 atoms, 140 k-points, 1 k-point for the optics, 89 empty bands, spin-polarised): 3.9 min on 16 vCPUs (AMD EPYC).", "Together these used 4.5 vCPU-hours."]}}